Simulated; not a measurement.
{"formula": "Cs2HgMoCl6", "space_group": "R-3m", "property": "relaxed structure and formation energy", "method": {"name": "r²SCAN+U+rVV10 (U = 2.7 eV on Mo)", "program": "dft", "known_error": "On oxides and halides with a U in our tests, it missed measured formation enthalpies by 0.03 eV per atom and volumes by 2% on average. Its competing phases and elements may have used any of our builds. Put on one zero, their energies agreed within 0.13 meV per atom in nine of ten, but about one magnetic run in fifty ended in another state."}, "notes": ["A learned potential took the relaxation's first steps, and DFT finished it. No distortion of lower symmetry was looked for, except any that an order of spins or orbitals brings, so the crystal may be unstable against one.", "The values with spin–orbit coupling rest on a further run, with no atom moved and the spins started along c. All the others leave it out.", "The hull is built from a list of measured and predicted phases of these elements, in the same method. Most of those were relaxed by a learned potential and then loosely by DFT, which in a few left the potential's cell as it was.", "The energies of the metals with a U, and of O₂, F₂ and Cl₂, each have a shift that is fitted to measured formation enthalpies.", "A label such as Cs1 counts that element's sites, in the structure's order.", "The formation energy is relative to bcc Cs, solid Hg, Mo's fitted energy and Cl₂'s fitted energy.", "Our list of phases has no other structure of this formula, so none was compared.", "Its gap is called direct or indirect in the zone of the magnetic cell, which is twice as large as the crystal's primitive cell and folds its bands.", "r²SCAN+U+rVV10 can choose the wrong magnetic order, or give one to a crystal that really has none."], "caution": "Some of these results are doubtful; see the notes after them.", "structure": {"cell": {"a": 7.355, "c": 39.438}, "sites": [["Cs", "6c", 0, 0, 0.1244], ["Cs", "6c", 0, 0, 0.2952], ["Hg", "6c", 0, 0, 0.4132], ["Mo", "3a", 0, 0, 0], ["Mo", "3b", 0, 0, 0.5], ["Cl", "18h", 0.1574, 0.8426, 0.0368], ["Cl", "18h", 0.1625, 0.8375, 0.4649]], "relaxed_in": "r²SCAN+U+rVV10 (U = 2.7 eV on Mo)", "before_relaxation": {"source": "a calculated one from the Alexandria database", "space_group": "R-3m", "cell": {"a": 7.348, "c": 55.195}, "sites": [["Cs", "6c", 0, 0, 0.1404], ["Cs", "6c", 0, 0, 0.3071], ["Hg", "6c", 0, 0, 0.4155], ["Mo", "3a", 0, 0, 0], ["Mo", "3b", 0, 0, 0.5], ["Cl", "18h", 0.1542, 0.8458, 0.0252], ["Cl", "18h", 0.1541, 0.8459, 0.4747]]}}, "values": {"formation_energy_eV_per_atom": -1.535, "energy_above_hull_meV_per_atom": 105, "band_gap_eV": 0.11, "gap_is_direct": true, "least_direct_gap_eV": 0.11, "density_g_per_cm3": 4.18, "volume_Å3_per_atom": 30.79, "magnetic_order": "antiferromagnetic", "kind_of_order_is_decided_in_this_method": false, "net_moment_μB_per_formula_unit": 0.0, "formation_energy_with_spin_orbit_eV_per_atom": -1.528, "band_gap_with_spin_orbit_eV": 0.11, "dimensions_of_bonding": 3, "is_polar": false, "nearest_neighbours_Å": {"Mo–Cl": 2.47, "Hg–Cl": 2.81, "Cs–Cl": 3.68}, "neighbours": {"Cs1": "12 Cl (6 at 3.69, 3 at 3.75 and 3 at 4.00 Å) [CsCl₁₂ anticuboctahedron]", "Cs2": "12 Cl (6 at 3.68, 3 at 3.71 and 3 at 4.28 Å) [CsCl₁₂ cuboctahedron]", "Hg": "6 Cl (3 at 2.81 and 3 at 2.91 Å) [HgCl₆ octahedron, angles 76 to 98°]", "Mo1 and Mo2": "6 Cl at 2.47 to 2.49 Å [MoCl₆ octahedron]", "Cl1": "1 Mo at 2.47 Å, 1 Hg at 2.81 Å (Mo–Cl–Hg 179°) and 4 Cs (2 at 3.68, 1 at 3.71 and 1 at 4.00 Å)", "Cl2": "1 Mo at 2.49 Å, 1 Hg at 2.91 Å (Mo–Cl–Hg 78°) and 4 Cs (2 at 3.69, 1 at 3.75 and 1 at 4.28 Å)"}, "shortest_distances_of_other_pairs_Å": {"Hg–Mo": 3.42}, "lowest_mixture_of_other_formulas": [{"formula": "Cs3Mo2Cl9", "space_group": "P6_3/mmc", "share_of_atoms": 0.7, "formation_energy_eV_per_atom": -1.822, "structure_is_from": "the Materials Project"}, {"formula": "HgCl", "space_group": "I4/mmm", "share_of_atoms": 0.2, "formation_energy_eV_per_atom": -0.682, "structure_is_from": "the Materials Project"}, {"formula": "CsCl", "space_group": "Pm-3m", "share_of_atoms": 0.1, "formation_energy_eV_per_atom": -2.285, "structure_is_from": "the Materials Project"}], "energy_above_that_mixture_meV_per_atom": 105}, "notes_on_the_results": {"notes": ["The lowest orders lie so close that the rougher and the final runs rank them differently, so the kind of order isn't decided.", "The crystal's relaxation moved far from the starting structure.", "Through its 6 Cl, Hg shares a face with 1 Mo, and corners with 3 Mo. Through its 6 Cl, Mo1 shares corners with 6 Hg. Through its 6 Cl, Mo2 shares faces with 2 Hg. That count leaves out Cs.", "The crystal's strongest bonds, judged by their lengths, formed layers before its relaxation, and now form a three-dimensional network. A bond that joins them, Hg–Cl, has shortened from 3.88 to 2.81 Å.", "In its magnetic order, a distortion shifts atoms by up to 0.03 Å, which is averaged out in the structure that is given.", "Occupations of the d shells' natural orbitals, out of 1 for each spin, with U = 2.7 eV on Mo: Mo1, majority 0.99 × 3, 0.43 × 2 and minority 0.25 × 2, 0.09 × 3; Mo2, majority 0.99 × 3, 0.35 × 2 and minority 0.28 × 2, 0.10 × 2, 0.09.", "The electrons with a U may settle in several states, and this is the lowest that a search found in this cell.", "Spin–orbit coupling changes the gap by at most a third, and on average narrows the direct gaps by under a third of the least one, so the bands are taken not to be inverted by it. Its band edges weren't searched for again with spin–orbit coupling, so its gap with that may be too wide.", "The gap in r²SCAN+U+rVV10 may be too narrow, but a U on Mo or W can also open a gap in a crystal that is really a metal."]}, "run_times": {"relaxation_and_ground_state": ["The learned potential PET-MAD, first guess at the structure, which DFT may not use (20 atoms): 11 s on 4 vCPUs (AMD EPYC).", "r²SCAN+U+rVV10 single point, 8 runs (20 atoms, spin-polarised): from 26 s (16 k-points) to 2.3 min (25 k-points) on 4 vCPUs (Intel Xeon), summing to 10 min.", "r²SCAN+U+rVV10 single point, 22 runs (spin-polarised, light settings): from 10 s (20 atoms, 32 k-points) to 61 s (80 atoms, 8 k-points) on 16 vCPUs (Intel Xeon), summing to 12 min.", "r²SCAN+U+rVV10 search for the lowest filling of the orbitals, 3 runs (4 k-points, spin-polarised, light settings): from 1.8 min (20 atoms) to 15 min (40 atoms) on 4 vCPUs (Intel Xeon), summing to 25 min.", "r²SCAN+U+rVV10 relaxation, 11 runs (spin-polarised): from 44 s (20 atoms, 16 k-points, 13 steps) to 6.5 min (80 atoms, 18 k-points, 8 steps) on 16 vCPUs (Intel Xeon), summing to 23 min.", "r²SCAN+U+rVV10 single point (20 atoms, 32 k-points, light settings): 2.2 min on 4 vCPUs (Intel Xeon).", "r²SCAN+U+rVV10 single point (20 atoms, 32 k-points, spin-polarised, light settings): 35 s on 16 vCPUs (Intel Xeon).", "r²SCAN+U+rVV10 single point with band energies, 3 runs (40 atoms, spin-polarised): from 27 s (16 k-points, bands at 6 k-points) to 3.4 min (100 k-points, bands at 38 k-points) on 16 vCPUs (Intel Xeon), summing to 6.8 min.", "r²SCAN+U+rVV10+SOC single point with band energies (40 atoms, 16 k-points, bands at 6 k-points): 76 s on 16 vCPUs (Intel Xeon).", "Together these used 14 vCPU-hours."]}}